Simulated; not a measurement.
{"formula": "SrBi5O9", "space_group": "P1", "property": "magnetic ground state among collinear orders", "method": {"name": "r²SCAN+rVV10", "program": "dft", "known_error": "On oxides and halides that come out as metals without a U in our tests, it told rightly whether a magnet has a net moment or is an antiferromagnet in 25 of 44, and gave moments to 32 of 38 that have no magnetic order. Its competing phases and elements may have used any of our builds. Put on one zero, their energies agreed within 0.13 meV per atom in nine of ten, but about one magnetic run in fifty ended in another state."}, "notes": ["The values leave out spin–orbit coupling."], "caution": "Some of these results are doubtful; see the notes after them.", "structure": {"cell": {"a": 3.94, "b": 6.837, "c": 9.529, "alpha": 89.96, "beta": 87.7, "gamma": 91.51}, "sites": [["Sr", "1a", 0, 0, 0], ["Bi", "1a", 0.0285, 0.362, 0.6452], ["Bi", "1a", 0.4905, 0.1686, 0.3195], ["Bi", "1a", 0.4959, 0.4827, 0.9626], ["Bi", "1a", 0.5826, 0.8376, 0.6561], ["Bi", "1a", 1.103, 0.6703, 0.3042], ["O", "1a", 0.0665, 0.3149, 0.8639], ["O", "1a", 0.0907, 0.7849, 0.5765], ["O", "1a", -0.1138, 0.9654, 0.2768], ["O", "1a", 0.4823, 0.2062, 0.1018], ["O", "1a", 0.5155, 0.8702, 0.8682], ["O", "1a", 0.5918, 0.5206, 0.7177], ["O", "1a", 0.6276, 0.144, 0.6069], ["O", "1a", 0.6962, 0.4678, 0.3482], ["O", "1a", 1.0702, 0.6408, 0.0854]], "relaxed_in": "r²SCAN+rVV10", "starting_structure": "a calculated one from the Materials Project"}, "values": {"magnetic_order": "none", "kind_of_order_is_decided_in_this_method": true, "net_moment_μB_per_formula_unit": 0.0}, "ground_state": {"method": "r²SCAN+rVV10", "program": "dft", "energy_above_hull_meV_per_atom": 91}, "notes_on_the_results": {"notes": ["The crystal's relaxation moved far from the starting structure.", "Started from a learned potential's guess instead, DFT relaxes the crystal into another form, with space group P1 and 16.86 Å³ per atom, which is 10 meV per atom lower, and which the energy above the hull doesn't count.", "No moments survive from a start with parallel spins."]}}